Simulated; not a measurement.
{"formula": "Ni4As", "space_group": "I4/m", "property": "magnetic ground state among collinear orders", "method": {"name": "r²SCAN", "program": "dft", "known_error": "On metals of V to Ni other than oxides and halides in our tests, it told rightly whether a magnet has a net moment or is an antiferromagnet in 82 of 96, made strong magnets' net moments 14% too large on average, and gave moments to 13 of 22 that have no magnetic order. Its competing phases and elements may have used any of our builds. Put on one zero, their energies agreed within 0.13 meV per atom in nine of ten, but about one magnetic run in fifty ended in another state."}, "structure": {"cell": {"a": 5.469, "c": 3.682}, "sites": [["Ni", "8h", 0.1944, 0.3927, 0], ["As", "2a", 0, 0, 0]], "relaxed_in": "r²SCAN", "starting_structure": "a calculated one from the Alexandria database"}, "values": {"magnetic_order": "none", "kind_of_order_is_decided_in_this_method": true, "net_moment_μB_per_formula_unit": 0.0}, "ground_state": {"method": "r²SCAN", "program": "dft", "energy_above_hull_meV_per_atom": 88}, "notes_on_the_results": {"notes": ["No lower state came from starting with parallel or opposed spins."]}}